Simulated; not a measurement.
{"formula": "CaZn2GaAl", "space_group": "Imm2", "property": "orbital make-up of the electronic states", "method": {"name": "r²SCAN, with Löwdin's projections of the states", "program": "our DFT code", "known_error": "In our tests on 61 crystals, our DFT code and VASP agreed within 0.05 eV on a centre and 1 point on a share nine times in ten, but another choice of orbitals often changes a share by 10 to 60% of itself, and typically moves a centre by 0.1 eV, or by 0.3 for an early metal's d and 0.7 for a metal's p."}, "notes": ["Our DFT code projects the states on free atoms' orbitals, made orthogonal by Löwdin's method, and our own script averages over energy, so counts and shares are approximate.", "A shell's centre is the mean energy of the middle 80% of its filled states, over all its element's atoms, and its marks are the means around their 10% and 90% points. Its count includes its share of the bonds, so a formally empty shell has one too.", "In our tests against measurement (in arXiv:1505.05245 and arXiv:2007.11150), r²SCAN put the d states of Zn and Cd 1.6 to 3.2 eV too high.", "Energies are from the Fermi level, and states are counted down to −17 eV. A shell may have gaps between its marks, so its centre is a mean and needn't be a level. Weight in a distant band can pull a mark far out, and the centre too.", "Densities of states are of both spins, and are converged to about 5%, except beside narrow peaks and in dips. Those at the Fermi level are averaged over about 0.1 eV, so beside a steep edge they take in its tail.", "The rest of the states lies in shells that aren't named, such as most elements' outer s, or in no orbital, as between the atoms. Most metals' empty p shells aren't projected on, so their neighbours' counts and shares take in part of that weight.", "The empty d shell of Ca is projected on for the shares, and not for the counts.", "The d shell of Ca is wide enough to take in part of the neighbours' states, so its weight at the Fermi level can be too high."], "structure": {"cell": {"a": 4.106, "b": 4.123, "c": 11.138}, "sites": [["Ca", "2a", 0, 0, 0], ["Zn", "2a", 0, 0, 0.3879], ["Zn", "2b", 0, 0.5, 0.7496], ["Ga", "2a", 0, 0, 0.6097], ["Al", "2b", 0, 0.5, 0.2505]], "relaxed_in": "r²SCAN", "starting_structure": "a calculated one from the Alexandria database"}, "values": {"filled_shells": {"Zn 3d": {"electrons_per_atom": 10.0, "centre_eV": -7.49, "lower_mark_eV": -7.8, "upper_mark_eV": -7.1}, "Ga 4s": {"electrons_per_atom": 1.4, "centre_eV": -6.51, "lower_mark_eV": -9.1, "upper_mark_eV": -2.2}, "Ga 4p": {"electrons_per_atom": 3.1, "centre_eV": -2.54, "lower_mark_eV": -6.3, "upper_mark_eV": -0.5}, "Al 3p": {"electrons_per_atom": 2.9, "centre_eV": -3.11, "lower_mark_eV": -7.6, "upper_mark_eV": -0.6}}, "states_at_the_fermi_level_per_eV_per_atom": 0.35, "mean_states_per_eV_per_atom_in_ranges_from_the_fermi_level": {"−1.5 to 0 eV": 0.43, "−0.3 to 0 eV": 0.36, "0 to 0.3 eV": 0.31, "0 to 1.5 eV": 0.21}, "shares_at_the_fermi_level_percent": {"Ga 4p": 32, "Ca 3d": 21, "Al 3p": 20, "Zn 3d": 1, "Ga 4s": 1, "the rest": 24}, "states_at_the_fermi_level_per_eV_per_atom_of_its_element": {"Ca 3d": 0.37, "Zn 3d": 0.012, "Ga 4s": 0.024, "Ga 4p": 0.57, "Al 3p": 0.35}}, "ground_state": {"method": "r²SCAN", "program": "our DFT code", "energy_above_hull_meV_per_atom": 5, "magnetic_order": "none"}, "notes_on_the_results": {"notes": ["Within 1.5 eV of the Fermi level the density of states, per eV and atom and averaged over about 0.1 eV, is highest (0.55) at −1.05 eV. Within 1.5 eV of the Fermi level it is lowest (0.16) at +1.15 eV."]}, "run_times": {"this_property": ["Our DFT code, r²SCAN single point with density of states, 2 runs (5 atoms, 9×9×9 k-mesh, 17×17×17 k-mesh for the density of states): 18 to 21 s each on 16 vCPUs (AMD EPYC).", "Of these, the runs added for the analysis of the shells (methods run: r²SCAN) used 4.8 vCPU-minutes.", "Of these, the runs added for the analysis of the Fermi level (methods run: r²SCAN) used 5.6 vCPU-minutes.", "A calculation may also rest on runs that weren't added for it."]}}